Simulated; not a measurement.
{"formula": "YAlC", "space_group": "Cmcm", "property": "optical response and colour of a metal", "method": {"name": "r²SCAN+rVV10", "program": "dft", "known_error": "In our tests on 21 metals, its reflectance near 633 nm missed the measured one by 4 percentage points in the median, but by 19 to 28 in copper, TiN and AuAl₂, and in an earlier test by 38 in VN."}, "notes": ["The spectrum is that of independent particles, without local fields or spin–orbit coupling. The free electrons' damping isn't calculated, but taken as 0.1 eV. The transitions between bands are smeared by 0.1 eV, and their lifetimes, which would smooth peaks and dips, are left out.", "A reflectance is a flat surface's at normal incidence, and the colour is that of its mirror reflection in daylight. They and ε are means over polarisations. The film is free-standing and has that mean ε, and the sunlight is AM1.5G. The sphere is far smaller than the wavelength, and a value for a range is a mean over photon energy. The dip is the lowest clear local minimum from 390 to 750 nm, and its place is only rough.", "Local fields would change ε most for light polarised perpendicular to its layers.", "The lowest plasmon is taken as the first energy at which ε₁ rises through zero with an ε₂ under 2, or under 5 if that zero is sharp. The strongest peak of energy loss can lie far higher. Over 8 eV ε₁ often grazes zero, so the plasmon can be many eV wide, and another zero could have counted. Its energy hasn't been tested against measurement."], "values": {"unscreened_plasma_energy_of_free_electrons_eV": 2.76, "least_unscreened_plasma_energy_over_polarisations_eV": 2.33, "polarisation_of_plasmon_and_onset": "along c", "lowest_plasmon_eV": 16.76, "interband_onset_eV": null, "reflectance_percent": {"450 nm": 41, "550 nm": 41, "633 nm": 40, "650 nm": 41}, "permittivity_at_633_nm": {"ε1": 7.3, "ε2": 13}, "dip_in_reflectance": {"wavelength_nm": 490, "reflectance_percent": 39}, "interband_ε2": {"0.5 eV": 22, "0.75 eV": 16, "1 eV": 12, "1.25 eV": 13, "1.5 eV": 12, "2 eV": 12, "3 eV": 13, "5 eV": 7.7}, "colour_CIELAB": {"L*": 70, "a*": 1, "b*": 0, "C*": 1}, "sunlight_absorbed_by_an_opaque_piece_percent": 57, "daylight_through_a_10_nm_film_percent": 33, "width_of_hyperbolic_range_eV": 0.0, "absorption_of_a_small_sphere_in_water_um2_per_um3": {"400 to 700 nm": 13, "700 to 1350 nm": 6.3}, "mean_interband_ε2_from_800_to_2500_nm": 15}, "structure": {"cell": {"a": 3.4, "b": 11.404, "c": 5.035}, "sites": [["Y", "4c", 0, 0.1723, 0.25], ["Al", "4c", 0, 0.4293, 0.25], ["C", "4c", 0, 0.8277, 0.25]], "relaxed_in": "r²SCAN+rVV10", "starting_structure": "a calculated one from the Materials Cloud three-dimensional crystals database, as copied in the data set Massive Atomic Diversity"}, "ground_state": {"method": "r²SCAN+rVV10", "program": "dft", "energy_above_hull_meV_per_atom": 4, "magnetic_order": "none"}, "notes_on_the_results": {"notes": ["The free electrons' plasma energy is 2.76 eV (2.3 along a, 2.5 along b and 3.4 along c). The plasmon is given for light polarised along c, where the crystal conducts best. That polarisation's ε₁ first rises through zero at 1.10 eV, but with an ε₂ of 13 that is too damped to count as a plasmon. The lowest zero that is sharp, or has little loss, is the plasmon at 16.76 eV.", "For light polarised along c, the ε₂ of the transitions between bands is already over 1 at 0.3 eV, the lowest energy that is looked at, so no onset is given. A clear window, in which it stays under 1 just above the plasmon, is looked for only where the plasmon lies under 5 eV.", "At 633 nm, depending on the polarisation, it reflects 41% along a, 42% along b and 38% along c, a contrast of 4 points.", "The absorption of a small sphere of it in water has no strong, clear peak between 0.5 and 5 eV, but rises to 55 μm² per μm³ by 5 eV. The sphere's plasmon needs ε₁ near −3.5 and a small ε₂.", "From 4.99 eV to 6.60 eV, ε₁ is negative for one polarisation and positive for another, and that is the widest of several such stretches. But to count as hyperbolic it has to be larger in size than ε₂ in both, and no such range is 0.05 eV wide. Within that stretch it comes nearest at 6.40 eV, where ε is −0.58 + 6.6i along a, −1.5 + 5.9i along b and 2.4 + 8.3i along c."]}, "run_times": {"this_property": ["r²SCAN+rVV10 single point with independent-particle optics (6 atoms, 648 k-points, 40 empty bands): 7.6 min on 4 vCPUs (AMD EPYC)."]}}